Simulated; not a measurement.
{"formula": "BaB12H12", "space_group": "P31c", "property": "Raman spectrum", "method": {"name": "harmonic modes at Γ, from force constants, Born charges and Raman tensors by perturbation theory in r²SCAN, with Placzek's formula for a powder's areas at 532 nm and 300 K, off resonance", "program": "The DFT code, with our own scripts for the modes, their symmetries and their areas", "known_error": "In our tests on 40 insulators, half of 110 measured Raman lines were met within 1.4%, and nine in ten within 7%; the line of largest area was the one that is measured strongest in 8 of 10 crystals (whose spectra we took from memory), and no efficiency was set against a measured one."}, "notes": ["Strongest means of largest area. Widths aren't calculated, and a narrow line may stand taller.", "Only a few kinds of bond are examined in naming a mode's motion, so it may also stretch others.", "Polar modes are given at their transverse frequencies, with only the Raman area that is scattered within about 15 cm⁻¹ of those. Their longitudinal and oblique waves scatter at other frequencies, and are left out of the lines, the total and the shares.", "Stability away from Γ wasn't calculated.", "The remaining notes are on the crystal's structure and ground state.", "The gap in r²SCAN is typically 20 to 30% too narrow, by our tests."], "caution": "Some of these results are doubtful; see the notes after them.", "values": {"lines_allowed_by_symmetry": 73, "strongest_line_cm-1": 2593, "strongest_line_percent_of_area": 26, "strongest_line_efficiency_1e-9_per_cm_per_sr": 240, "total_efficiency_1e-9_per_cm_per_sr": 950, "lines": [{"frequency_cm-1": 43, "symmetry": "E", "area_percent_of_strongest": null, "kinetic_energy_and_motion": "Ba 58%, B 38%"}, {"frequency_cm-1": 106, "symmetry": "E", "area_percent_of_strongest": 29, "kinetic_energy_and_motion": "B 57%, Ba 38%; shifts B₁₂H₁₂ groups"}, {"frequency_cm-1": 111, "symmetry": "A1", "area_percent_of_strongest": 8, "kinetic_energy_and_motion": "B 61%, Ba 28%"}, {"frequency_cm-1": 111, "symmetry": "E", "area_percent_of_strongest": 12, "kinetic_energy_and_motion": "Ba 50%, B 46%"}, {"frequency_cm-1": 139, "symmetry": "A1", "area_percent_of_strongest": 4, "kinetic_energy_and_motion": "B 65%, Ba 23%"}, {"frequency_cm-1": 150, "symmetry": "E", "area_percent_of_strongest": 1, "kinetic_energy_and_motion": "B 77%, H 18%; turns B₁₂H₁₂ groups"}, {"frequency_cm-1": 160, "symmetry": "E", "area_percent_of_strongest": "<1", "kinetic_energy_and_motion": "B 81%, H 18%; turns B₁₂H₁₂ groups"}, {"frequency_cm-1": 547, "symmetry": "E", "area_percent_of_strongest": "<1", "kinetic_energy_and_motion": "B 85%, H 15%; stretches B–B antisymmetrically"}, {"frequency_cm-1": 548, "symmetry": "E", "area_percent_of_strongest": "<1", "kinetic_energy_and_motion": "B 85%; stretches B–B antisymmetrically"}, {"frequency_cm-1": 554, "symmetry": "A1", "area_percent_of_strongest": "<1", "kinetic_energy_and_motion": "B 86%; stretches B–B antisymmetrically"}, {"frequency_cm-1": 558, "symmetry": "E", "area_percent_of_strongest": "<1", "kinetic_energy_and_motion": "B 88%; stretches B–B antisymmetrically"}, {"frequency_cm-1": 558, "symmetry": "E", "area_percent_of_strongest": "<1", "kinetic_energy_and_motion": "B 88%; stretches B–B antisymmetrically"}, {"frequency_cm-1": 594, "symmetry": "E", "area_percent_of_strongest": "<1", "kinetic_energy_and_motion": "B 90%; stretches B–B antisymmetrically"}, {"frequency_cm-1": 596, "symmetry": "E", "area_percent_of_strongest": 1, "kinetic_energy_and_motion": "B 90%; stretches B–B antisymmetrically"}, {"frequency_cm-1": 599, "symmetry": "E", "area_percent_of_strongest": 3, "kinetic_energy_and_motion": "B 90%; stretches B–B antisymmetrically"}, {"frequency_cm-1": 600, "symmetry": "A1", "area_percent_of_strongest": 4, "kinetic_energy_and_motion": "B 90%; stretches B–B antisymmetrically"}, {"frequency_cm-1": 600, "symmetry": "E", "area_percent_of_strongest": 3, "kinetic_energy_and_motion": "B 90%; stretches B–B antisymmetrically"}, {"frequency_cm-1": 687, "symmetry": "E", "area_percent_of_strongest": "<1", "kinetic_energy_and_motion": "B 70%, H 30%; stretches B–B antisymmetrically"}, {"frequency_cm-1": 688, "symmetry": "A1", "area_percent_of_strongest": "<1", "kinetic_energy_and_motion": "B 65%, H 35%; stretches B–B antisymmetrically"}, {"frequency_cm-1": 690, "symmetry": "A1", "area_percent_of_strongest": 1, "kinetic_energy_and_motion": "B 69%, H 31%; stretches B–B antisymmetrically"}, {"frequency_cm-1": 690, "symmetry": "E", "area_percent_of_strongest": "<1", "kinetic_energy_and_motion": "B 72%, H 28%; stretches B–B antisymmetrically"}, {"frequency_cm-1": 730, "symmetry": "E", "area_percent_of_strongest": "<1", "kinetic_energy_and_motion": "B 57%, H 43%; stretches B–B"}, {"frequency_cm-1": 733, "symmetry": "E", "area_percent_of_strongest": "<1", "kinetic_energy_and_motion": "B 56%, H 44%; stretches B–B"}, {"frequency_cm-1": 741, "symmetry": "A1", "area_percent_of_strongest": "<1", "kinetic_energy_and_motion": "B 60%, H 40%; stretches B–B"}, {"frequency_cm-1": 761, "symmetry": "A1", "area_percent_of_strongest": 73, "kinetic_energy_and_motion": "B 85%, H 15%; stretches B–B"}, {"frequency_cm-1": 764, "symmetry": "E", "area_percent_of_strongest": "<1", "kinetic_energy_and_motion": "B 63%, H 37%; stretches B–B antisymmetrically"}, {"frequency_cm-1": 765, "symmetry": "E", "area_percent_of_strongest": "<1", "kinetic_energy_and_motion": "B 69%, H 31%; stretches B–B antisymmetrically"}, {"frequency_cm-1": 767, "symmetry": "A1", "area_percent_of_strongest": "<1", "kinetic_energy_and_motion": "B 51%, H 49%"}, {"frequency_cm-1": 773, "symmetry": "A1", "area_percent_of_strongest": "<1", "kinetic_energy_and_motion": "B 85%; stretches B–B"}, {"frequency_cm-1": 779, "symmetry": "E", "area_percent_of_strongest": "<1", "kinetic_energy_and_motion": "H 58%, B 42%; bends B₁₂H₁₂ groups"}, {"frequency_cm-1": 780, "symmetry": "E", "area_percent_of_strongest": 2, "kinetic_energy_and_motion": "B 59%, H 41%; stretches B–B antisymmetrically"}, {"frequency_cm-1": 781, "symmetry": "E", "area_percent_of_strongest": 2, "kinetic_energy_and_motion": "B 59%, H 41%; stretches B–B antisymmetrically"}, {"frequency_cm-1": 785, "symmetry": "E", "area_percent_of_strongest": 1, "kinetic_energy_and_motion": "H 59%, B 41%; bends B₁₂H₁₂ groups"}, {"frequency_cm-1": 802, "symmetry": "A1", "area_percent_of_strongest": 9, "kinetic_energy_and_motion": "B 60%, H 40%; stretches B–B"}, {"frequency_cm-1": 806, "symmetry": "E", "area_percent_of_strongest": 3, "kinetic_energy_and_motion": "H 52%, B 48%"}, {"frequency_cm-1": 808, "symmetry": "E", "area_percent_of_strongest": 4, "kinetic_energy_and_motion": "H 52%, B 48%"}, {"frequency_cm-1": 813, "symmetry": "A1", "area_percent_of_strongest": 7, "kinetic_energy_and_motion": "B 65%, H 35%; stretches B–B antisymmetrically"}, {"frequency_cm-1": 877, "symmetry": "A1", "area_percent_of_strongest": "<1", "kinetic_energy_and_motion": "B 59%, H 41%; stretches B–B antisymmetrically"}, {"frequency_cm-1": 883, "symmetry": "E", "area_percent_of_strongest": "<1", "kinetic_energy_and_motion": "B 61%, H 39%; stretches B–B antisymmetrically"}, {"frequency_cm-1": 885, "symmetry": "E", "area_percent_of_strongest": "<1", "kinetic_energy_and_motion": "B 59%, H 41%; stretches B–B antisymmetrically"}, {"frequency_cm-1": 910, "symmetry": "A1", "area_percent_of_strongest": "<1", "kinetic_energy_and_motion": "H 62%, B 38%; bends B₁₂H₁₂ groups"}, {"frequency_cm-1": 935, "symmetry": "E", "area_percent_of_strongest": "<1", "kinetic_energy_and_motion": "H 78%, B 22%; bends B₁₂H₁₂ groups"}, {"frequency_cm-1": 936, "symmetry": "E", "area_percent_of_strongest": "<1", "kinetic_energy_and_motion": "H 78%, B 22%; bends B₁₂H₁₂ groups"}, {"frequency_cm-1": 936, "symmetry": "A1", "area_percent_of_strongest": "<1", "kinetic_energy_and_motion": "H 76%, B 24%; bends B₁₂H₁₂ groups"}, {"frequency_cm-1": 955, "symmetry": "A1", "area_percent_of_strongest": "<1", "kinetic_energy_and_motion": "H 71%, B 29%; bends B₁₂H₁₂ groups"}, {"frequency_cm-1": 957, "symmetry": "E", "area_percent_of_strongest": "<1", "kinetic_energy_and_motion": "B 52%, H 48%"}, {"frequency_cm-1": 959, "symmetry": "E", "area_percent_of_strongest": 2, "kinetic_energy_and_motion": "H 55%, B 45%"}, {"frequency_cm-1": 961, "symmetry": "E", "area_percent_of_strongest": "<1", "kinetic_energy_and_motion": "B 60%, H 40%; stretches B–B"}, {"frequency_cm-1": 961, "symmetry": "E", "area_percent_of_strongest": 2, "kinetic_energy_and_motion": "B 56%, H 44%; stretches B–B"}, {"frequency_cm-1": 968, "symmetry": "A1", "area_percent_of_strongest": "<1", "kinetic_energy_and_motion": "H 69%, B 31%; bends B₁₂H₁₂ groups"}, {"frequency_cm-1": 990, "symmetry": "E", "area_percent_of_strongest": 1, "kinetic_energy_and_motion": "H 67%, B 33%; bends B₁₂H₁₂ groups"}, {"frequency_cm-1": 990, "symmetry": "E", "area_percent_of_strongest": "<1", "kinetic_energy_and_motion": "H 67%, B 33%; bends B₁₂H₁₂ groups"}, {"frequency_cm-1": 998, "symmetry": "A1", "area_percent_of_strongest": "<1", "kinetic_energy_and_motion": "H 73%, B 27%; bends B₁₂H₁₂ groups"}, {"frequency_cm-1": 999, "symmetry": "A1", "area_percent_of_strongest": 2, "kinetic_energy_and_motion": "H 69%, B 31%; bends B₁₂H₁₂ groups"}, {"frequency_cm-1": 1009, "symmetry": "E", "area_percent_of_strongest": "<1", "kinetic_energy_and_motion": "H 79%, B 21%; bends B₁₂H₁₂ groups"}, {"frequency_cm-1": 1010, "symmetry": "E", "area_percent_of_strongest": "<1", "kinetic_energy_and_motion": "H 79%, B 21%; bends B₁₂H₁₂ groups"}, {"frequency_cm-1": 1023, "symmetry": "E", "area_percent_of_strongest": "<1", "kinetic_energy_and_motion": "H 84%, B 16%; bends B₁₂H₁₂ groups"}, {"frequency_cm-1": 1025, "symmetry": "E", "area_percent_of_strongest": "<1", "kinetic_energy_and_motion": "H 84%, B 16%; bends B₁₂H₁₂ groups"}, {"frequency_cm-1": 1089, "symmetry": "E", "area_percent_of_strongest": "<1", "kinetic_energy_and_motion": "H 59%, B 41%; bends B₁₂H₁₂ groups"}, {"frequency_cm-1": 1091, "symmetry": "E", "area_percent_of_strongest": 1, "kinetic_energy_and_motion": "H 60%, B 40%; bends B₁₂H₁₂ groups"}, {"frequency_cm-1": 1100, "symmetry": "A1", "area_percent_of_strongest": "<1", "kinetic_energy_and_motion": "H 62%, B 38%; bends B₁₂H₁₂ groups"}, {"frequency_cm-1": 2542, "symmetry": "E", "area_percent_of_strongest": 2, "kinetic_energy_and_motion": "H 91%; stretches B–H"}, {"frequency_cm-1": 2544, "symmetry": "E", "area_percent_of_strongest": 2, "kinetic_energy_and_motion": "H 91%; stretches B–H"}, {"frequency_cm-1": 2547, "symmetry": "A1", "area_percent_of_strongest": 7, "kinetic_energy_and_motion": "H 91%; stretches B–H"}, {"frequency_cm-1": 2553, "symmetry": "E", "area_percent_of_strongest": "<1", "kinetic_energy_and_motion": "H 91%; stretches B–H"}, {"frequency_cm-1": 2556, "symmetry": "E", "area_percent_of_strongest": 23, "kinetic_energy_and_motion": "H 91%; stretches B–H"}, {"frequency_cm-1": 2557, "symmetry": "A1", "area_percent_of_strongest": 3, "kinetic_energy_and_motion": "H 91%; stretches B–H"}, {"frequency_cm-1": 2559, "symmetry": "E", "area_percent_of_strongest": 10, "kinetic_energy_and_motion": "H 91%; stretches B–H"}, {"frequency_cm-1": 2560, "symmetry": "E", "area_percent_of_strongest": 15, "kinetic_energy_and_motion": "H 91%; stretches B–H"}, {"frequency_cm-1": 2563, "symmetry": "A1", "area_percent_of_strongest": 21, "kinetic_energy_and_motion": "H 91%; stretches B–H"}, {"frequency_cm-1": 2573, "symmetry": "E", "area_percent_of_strongest": 18, "kinetic_energy_and_motion": "H 91%; stretches B–H"}, {"frequency_cm-1": 2573, "symmetry": "E", "area_percent_of_strongest": "<1", "kinetic_energy_and_motion": "H 91%; stretches B–H"}, {"frequency_cm-1": 2593, "symmetry": "A1", "area_percent_of_strongest": 100, "kinetic_energy_and_motion": "H 91%; stretches B–H"}], "optical_modes_by_where_symmetry_allows_them": {"Raman and infrared": "24A1 + 49E", "neither Raman nor infrared": "25A2"}, "mean_electronic_permittivity": 2.82}, "structure": {"cell": {"a": 7.292, "c": 11.776}, "sites": [["Ba", "2b", "1/3", "2/3", -0.0003], ["B", "6c", 0.0848, 0.4711, 0.3477], ["B", "6c", 0.1365, 0.7194, 0.4023], ["B", "6c", 0.1797, 0.5448, 0.4887], ["B", "6c", 0.2121, 0.6998, 0.2613], ["H", "6c", 0.0016, 0.7596, 0.9223], ["H", "6c", 0.0739, 0.4586, 0.5706], ["H", "6c", 0.0902, 0.4223, 0.8249], ["H", "6c", 0.1243, 0.7243, 0.1816]], "relaxed_in": "r²SCAN", "starting_structure": "a calculated one from the Materials Project"}, "ground_state": {"method": "r²SCAN", "program": "dft", "energy_above_hull_meV_per_atom": 0, "magnetic_order": "none"}, "notes_on_the_results": {"notes": ["Its lines under 50 cm⁻¹ aren't counted among the strongest, in the shares or in the efficiencies. They lie close to the laser's own line, and their areas go nearly as the inverse square of an unsure frequency. As calculated, and in percent of the strongest line above 50 cm⁻¹, the area is under 1 at 43 cm⁻¹.", "The line at 761 cm⁻¹ is 73% as strong as the strongest, so the calculation's error could make them change places.", "In the vibration at 2593 cm⁻¹, with the largest move of an atom taken as 0.1 Å, the first-order changes of length include +0.06 to +0.11 Å for B–H (1.20 Å long) and −0.02 to −0.01 Å for Ba–H (2.72 to 2.96 Å long).", "For the three strongest lines above 50 cm⁻¹, the sites with at least 15% of the kinetic energy are: H1 (39%), H3 (22%) and H2 (19%) in the A1 line at 2593 cm⁻¹; B2 (26%), B3 (23%), B1 (18%) and B4 (18%) in the A1 line at 761 cm⁻¹; Ba (38%) and B4 (16%) in the E line at 106 cm⁻¹. An element's sites are numbered in the structure's order."]}, "run_times": {"this_property": ["r²SCAN DFPT Γ-point phonons, permittivity and Born charges with their ground state (50 atoms, 32 k-points, further k-points of its own for the field's response): 2.8 min on 16 vCPUs (Intel Xeon).", "r²SCAN DFPT Raman tensors and χ⁽²⁾ with their ground state (50 atoms, 18 k-points, further k-points of its own for the field's response): 2.6 min on 16 vCPUs (Intel Xeon).", "Together these used 86 vCPU-minutes."]}}